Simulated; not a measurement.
{"formula": "Ca2SeS", "space_group": "R-3m", "property": "lattice thermal conductivity", "of": {"temperature_K": 600}, "method": {"name": "the phonons' Boltzmann equation with three-phonon, four-phonon and isotope scattering, and wave-like tunnelling between branches, on forces from r²SCAN", "program": "The DFT code, phono3py 4.13 and FourPhonon 1.3, with our own scripts for the force constants", "known_error": "In our test of r²SCAN near 300 K on 44 crystals that are bonded in three dimensions, it lay typically 13% above single crystals' measured values and 50% above polycrystals', and one in ten was off by a factor of 2."}, "notes": ["Se and S are ordered here on sites with like surroundings, over which a real sample may mix them at random. The conductivity is the ordered model's. Scattering by disorder is left out, so the disordered alloy's may be several times lower, above all where it mixes unlike masses.", "The conductivity is a mean over directions, for the perfect lattice as it is at 0 K, whether or not that survives to this temperature.", "The force constants were fitted to the forces in 108 randomly displaced supercells, with Born charges found by perturbation theory with r²SCAN.", "The strongest bonds set the cubic forces' share, which says little of a loosely held atom.", "The carriers' medians are weighted by the heat that each mode carries, and that of the free path needn't be the product of the other two. These medians follow whichever modes still carry the heat, so more scattering can raise them.", "Branches are counted from the lowest at each wavevector.", "The phonons' mesh has 3,249 wavevectors, and a listed mode's share of the heat is that of all its equivalent wavevectors together. The modes nearest Γ also stand for the longer waves that the mesh misses, so their shares, and those of the lowest frequencies, depend on the mesh. The four-phonon rates are sampled at random, so the lifetime and share of a mode that is scattered mostly that way can be far off.", "Tunnelling between branches is in the conductivity, and is left out of the shares of the heat and of the medians.", "Wavevectors q are in the reciprocal axes of the conventional cell.", "The remaining notes are on the crystal's structure and ground state.", "The gap in r²SCAN is typically 20 to 30% too narrow, by our tests."], "values": {"conductivity_W_per_m_K": 4.6, "conductivity_by_axis_W_per_m_K": {"a": 4.6, "b": 4.6, "c": 4.5}, "isotopically_pure_conductivity_W_per_m_K": 4.7, "conductivity_in_100_nm_grains_W_per_m_K": 3.6, "conductivity_by_axis_within_one_100_nm_grain_W_per_m_K": {"a": 3.7, "b": 3.7, "c": 3.4}, "frequency_below_which_heat_is_carried_in_100_nm_grains_cm-1": {"50%": 97, "90%": 181}, "percent_of_heat_by_the_lowest_three_branches_in_100_nm_grains": 71, "lattice_thermal_diffusivity_mm2_per_s": 2.8, "isochoric_heat_capacity_MJ_per_m3_K": 1.66, "heat_carriers": {"median_free_path_nm": 13, "median_speed_km_per_s": 2.6, "median_lifetime_ps": 4.9, "percent_of_heat_capacity_that_carries_half_the_heat": 3.9}, "frequency_below_which_heat_is_carried_cm-1": {"50%": 86, "90%": 169}, "percent_of_heat_by_frequency_cm-1": {"0 to 25": 6, "25 to 50": 18, "50 to 75": 16, "75 to 100": 20, "100 to 125": 15, "125 to 150": 7, "150 to 175": 8, "175 to 200": 3, "200 to 225": 1, "over 225": 5}, "percent_of_heat_by_branch": {"1": 36, "2": 21, "3": 19, "4": 6, "5": 6, "6": 3, "7 to 12": 8}, "modes_that_carry_the_most_heat": [{"branch": 1, "at": "q = (1/19, 1/19, 0)", "equivalent_wavevectors": 6, "frequency_cm-1": 27, "speed_km_per_s": 3.1, "lifetime_ps": 120, "percent_of_heat": 2.6}, {"branch": 1, "at": "q = (0, 1/19, 1/3)", "equivalent_wavevectors": 6, "frequency_cm-1": 24, "speed_km_per_s": 3.2, "lifetime_ps": 69, "percent_of_heat": 2.0}, {"branch": 1, "at": "q = (1/19, 1/19, 2/3)", "equivalent_wavevectors": 12, "frequency_cm-1": 43, "speed_km_per_s": 2.9, "lifetime_ps": 50, "percent_of_heat": 1.8}, {"branch": 1, "at": "q = (1/19, 0, 1/3)", "equivalent_wavevectors": 6, "frequency_cm-1": 24, "speed_km_per_s": 3.1, "lifetime_ps": 59, "percent_of_heat": 1.7}, {"branch": 3, "at": "q = (0, 0, 1/3)", "equivalent_wavevectors": 2, "frequency_cm-1": 30, "speed_km_per_s": 5.5, "lifetime_ps": 44, "percent_of_heat": 1.7}, {"branch": 3, "at": "q = (1/19, 0, 0)", "equivalent_wavevectors": 6, "frequency_cm-1": 28, "speed_km_per_s": 5.7, "lifetime_ps": 17, "percent_of_heat": 1.6}, {"branch": 2, "at": "q = (1/19, 0, 1/3)", "equivalent_wavevectors": 6, "frequency_cm-1": 24, "speed_km_per_s": 3.3, "lifetime_ps": 42, "percent_of_heat": 1.3}, {"branch": 1, "at": "q = (2/19, 1/19, 1/3)", "equivalent_wavevectors": 12, "frequency_cm-1": 44, "speed_km_per_s": 2.9, "lifetime_ps": 31, "percent_of_heat": 1.1}], "heat_capacity_weighted_anharmonic_linewidth_percent_of_frequency": 2.3, "that_linewidth_without_four_phonon_scattering_percent": 1.2, "cubic_forces_at_classical_thermal_displacements_percent_of_harmonic": 24, "four_phonon_percent_of_heat_carrying_phonons_scattering": 18, "tunnelling_percent_of_conductivity": 4}, "structure": {"cell": {"a": 4.11, "c": 20.158}, "sites": [["Ca", "6c", 0, 0, 0.2471], ["Se", "3a", 0, 0, 0], ["S", "3b", 0, 0, 0.5]], "relaxed_in": "r²SCAN", "starting_structure": "a calculated one from the Alexandria database"}, "ground_state": {"method": "r²SCAN", "program": "dft", "energy_above_hull_meV_per_atom": 7, "magnetic_order": "none"}, "notes_on_the_results": {"notes": ["The conductivity would be 34% higher without four-phonon scattering, and 1% lower in the relaxation-time approximation.", "Our own correction for the longest sound waves, which phono3py's mesh samples poorly, gives 5% of the conductivity.", "The grains' walls are taken to scatter every phonon. The conductivity in grains includes 0.18 W/(m K) of tunnelling, which was calculated again with the walls' scattering added to the modes' widths. The values by axis within one grain include tunnelling.", "Tunnelling isn't calculated again for the mean values without four-phonon scattering and with one isotope of each element, but is held at 0.18 W/(m K).", "By the fitted force constants, the lowest optical mode at Γ is 149 cm⁻¹, moving the atoms mostly perpendicular to c, with 56% of its kinetic energy on Se, 27% on S and 17% on Ca; and the lowest mode of the waves that double the cell, at q = (0, 0, 3/2), is 78 cm⁻¹, moving the atoms mostly perpendicular to c, with 70% of its kinetic energy on Se and 30% on Ca. A mode can be low because its atoms are heavy, so these shares needn't show which atom is held most loosely.", "A separate calculation of its harmonic spectrum, by frozen waves, found no imaginary mode at its own wavevectors."]}, "run_times": {"this_property": ["Drawing of randomly displaced supercells: 1 s on 4 vCPUs (Intel Xeon).", "r²SCAN single point, 16 runs: from 8 s (32 atoms, 12 k-points) to 19 s (32 atoms, 24 k-points) on 16 vCPUs (AMD EPYC), summing to 3.2 min.", "r²SCAN single point, 96 runs: from 7 s (16 atoms, 2×2×2 k-mesh) to 24 s (28 atoms, 12 k-points) on 4 vCPUs (AMD EPYC), summing to 26 min.", "r²SCAN DFPT permittivity and Born charges with their ground state (4 atoms, 108 k-points, further k-points of its own for the field's response): 16 s on 4 vCPUs (AMD EPYC).", "phono3py and FourPhonon, phonon Boltzmann transport with three-phonon scattering and randomly sampled four-phonon processes, after a fit of force constants to given forces (4 atoms, 3,249 three-phonon q-points): 2.8 min on 16 vCPUs (AMD EPYC).", "Together these used 3.4 vCPU-hours."]}}